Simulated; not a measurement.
{"step": "Ru(chd)(CO)3* → Ru(cyclo[CH2CHCHCHCHCH])(CO)3* + H*", "covered_by": "H*, 12 in the cell, or 7.5 a nm²", "abbreviations": {"chd": "1,3-cyclohexadiene, C6H8"}, "face": "Ru(0001)", "about": "Part of a network of reactions for the thermal atomic layer deposition of Ru on itself. The slab was cut from the crystal at rev-vdW-DF2's lattice (a = 2.711, c = 4.276 Å), and is 6.4 Å thick, with its lowest 50% of atoms held. In rev-vdW-DF2's tests of this slab with Cl, CO and an adatom, a finer k-mesh than the energies' moved an energy of adsorption by up to 0.01 eV (0.5%), a wider cell (where the site was the same) by 0.01 eV (0.6%), and more held layers by 0.07 eV (3.3%), where the percentages are of those energies' mean size.", "method": "Plane-wave PAW DFT in our DFT code. rev-vdW-DF2 made the structures and vibrations, from starts that learned potentials proposed, and r²SCAN+rVV10, optB88-vdW and RPBE are single points on those structures. optB88-vdW is close kin to rev-vdW-DF2, so their agreement shows little. RPBE has no dispersion, so it binds large fragments too weakly, to the slab and to each other. A star marks what is adsorbed. Energies are electronic, with no zero-point energy unless they say so. PET-MAD ran with D3 dispersion. The slab is Ru100, with its lowest 50 atoms held, in a cell of 1.59 nm² by 25 Å, with a dipole correction. Its k-mesh is 2×2 shifted for structures and 3×3 shifted for energies, which are extrapolated from a Gaussian smearing of 0.2 eV. Each energy had a search for lower electronic states. rev-vdW-DF2's also tested for a magnet, and the other methods have spin only where it found one. In a bond or a structure the slab's atoms are marked (s) and the layer's (l), and z is from the slab's highest atom under the layer alone. Atoms count as bonded within 1.22 times the sum of their covalent radii plus 0.1 Å, and hollows of different stacking aren't told apart. Wavenumbers are with the slab held still, so by the reduced mass the stretch of a bond to one of its atoms is too low, by up to about half where that atom is much the lighter. The layer is held still too, so the stretch of a heavy atom's bond to one of its light atoms can be several times too low. The layer's copies are spectators, and whatever the equation names is added to them. Every structure has that same count, which stay whole on the slab but are arranged anew, and its energy is taken against the layer alone, as its own search arranged it, which needn't be the lowest way. What is added can squeeze the spectators into the rest of a small cell, which can cost more than on a wide face at this coverage. Only a metal atom that is added, bare or in a complex, may bond to spectators, and not if one of its ligands is their like. Any other bond to one counts as another species, and so as another step. Whether such a layer would form, or last at a process's temperature, isn't tested here. Each reactant and product is at its lowest found, in a cell of its own with the whole layer. But Ru(chd)(CO)3* was sought by landing the free molecule, so a lower form may lie behind a barrier. A path may pass through such a form, and the values still count from the given one.", "the_layer_alone_in_rev-vdW-DF2": {"copies_by_their_bonds": {"H to 3 Ru": 12}}, "search": "The learned potential PET-MAD began 18 scans and 40 guesses with the bonds half made, tried tops in 64 further arrangements of the spectators, and refined the lowest. DFT tried 3 of its lowest paths, and a lower one may exist. Moves between sites, of the spectators too, are taken to be faster than the step.", "known_errors": ["Against 15 barriers of small molecules on Ru, Rh, Ir and NiAl, derived from measurements (three are those of functionals that match molecular beams, one of them RPBE), the mean absolute error was 0.41 eV (46% of the mean size) in rev-vdW-DF2, 0.50 (55%) in r²SCAN+rVV10, 0.35 (39%) in optB88-vdW and 0.16 (18%) in RPBE. On average rev-vdW-DF2 put the 7 from the gas 0.56 eV (77%) too low, the 5 splittings on the surface 0.29 eV (31%) too low and the 3 recombinations 0.28 eV (22%) too high. In rev-vdW-DF2, 29 differences between them of over 0.2 eV (0.87 on average) were 58% off, and 86% had the right sign. So rev-vdW-DF2 missed our pass mark (0.2 eV and 25%, with differences under 50% off and 85% right in sign). RPBE met it. Trends between faces are barely tested. No measured case had a halogen, a precursor or a large ligand, or was on Mo or a silicide.", "In all 26 whole reactions that were checked against tabulated enthalpies (of metal halides, carbonyls and RuO₄), all four methods put the way from the gaseous precursor to the film too far uphill, by a mean 1.6 to 1.9 eV a molecule (47% to 57% of the mean size). Their spread doesn't show this error, and how it's shared among the steps is unknown.", "That check is of clean faces. Among spectators only two values were checked, water's binding among O on Ru and CO's barrier to burning among O on Rh (with 0.44 of a layer, against the measured 0.5), and the mean absolute error was 0.18 eV (20% of the mean size) in rev-vdW-DF2, 0.33 (37%) in r²SCAN+rVV10, 0.18 (21%) in optB88-vdW and 0.27 (30%) in RPBE. These are too few for a pass.", "A lower arrangement may exist. A fragment that is no step's reactant has seldom had such a start.", "Of 161 random states and tops on covered faces, a search twice as long from another seed found one lower by over 0.1 eV for 29 (18%), by 1.12 eV at most, and only a higher one for 25. It found one for 1 of the 2 that had none.", "In 14 random cases with no spin in the narrower cells, VASP's r²SCAN+rVV10 gave the saddles' heights over their two ends within 0.008 eV of this program's on average (1.0% of their mean size), and 0.04 eV at worst."], "outcome": "The top is a saddle that was converged on DFT's forces, with a negative curvature along its mode. DFT relaxations from its two sides gave the structures before and after it. Those could stop at 0.05 eV/Å, so either may be a shelf and no true minimum.", "top_above_the_reactants_eV": {"covered": {"rev-vdW-DF2": 0.63, "r²SCAN+rVV10": 0.63, "optB88-vdW": 0.66, "RPBE": 0.97, "range": "0.34 eV, 47% of their mean size (0.03 eV without RPBE)"}, "clean": {"rev-vdW-DF2": 0.54, "r²SCAN+rVV10": 0.52, "optB88-vdW": 0.59, "RPBE": 0.92}}, "top_above_the_free_molecule_eV": {"covered": {"rev-vdW-DF2": -2.89, "r²SCAN+rVV10": -3.52, "optB88-vdW": -2.58, "RPBE": 0.08, "range": "3.60 eV, 159% of their mean size (0.94 eV without RPBE)", "signs": "differ, but only by RPBE's"}, "clean": {"rev-vdW-DF2": -3.19, "r²SCAN+rVV10": -3.87, "optB88-vdW": -2.85, "RPBE": -0.27}}, "rise_of_the_top_from_the_clean_face_eV": {"rev-vdW-DF2": 0.3, "r²SCAN+rVV10": 0.35, "optB88-vdW": 0.28, "RPBE": 0.35, "range": "0.07 eV, 22% of their mean size (0.07 eV without RPBE)", "signs": "agree"}, "entrance": "PET-MAD pressed the molecule through the layer onto the slab and lifted it off in several ways, and DFT relaxed only the highest point of the lowest one or two, with the height of its centre held and springs that keep its bonds from stretching far, which can raise it. A point whose layer then moved by over 0.8 Å is passed over, so the easiest way in may be lower. It lay 2.4 Å from the slab, and at -0.55 eV against the free molecule in rev-vdW-DF2. So no clear barrier over the gas was seen, but the potential may hide one further in.", "rates": {"about": "By transition-state theory, at kT/h over the highest in free energy of the top and the two sides, with no tunnelling, diffusion or count of equivalent paths. Where two fragments meet, a constant is per site, and is to be multiplied by both coverages. The adsorbate's atoms vibrate harmonically on a rigid slab, with imaginary modes and those under 50 cm⁻¹ raised to that, which understates the entropy of what is loosely bound. They leave out the layer's own vibrations and the entropy of its arrangements. The products apart have no energy here, so no rise to them is counted.", "°C": [200, 300, 400], "forward": {"rev-vdW-DF2_zero_point_change_to_the_top_eV": -0.23, "rev-vdW-DF2_prefactor_over_the_top_at_300_°C_per_s": "8.7e+13", "log10_rate_constant_per_s": {"rev-vdW-DF2": [9.6, 10.5, 11.1], "r²SCAN+rVV10": [9.6, 10.4, 11.1], "optB88-vdW": [9.3, 10.2, 10.9], "RPBE": [5.9, 7.4, 8.5], "range": [3.7, 3.1, 2.6], "range_without_RPBE": [0.3, 0.3, 0.2]}}, "from_the_gas": {"about": "Of an ideal gas that is trapped at every collision, and then either leaves or takes this step, on 15 sites a nm². It assumes a free way to where the path begins, which may be a ready hole in the layer, so the real chance may be orders of magnitude lower.", "collisions_per_site_and_s_at_10_Pa": [5000.0, 4500.0, 4200.0], "log10_chance_per_collision_if_the_way_in_is_free": {"rev-vdW-DF2": [0.0, 0.0, 0.0], "r²SCAN+rVV10": [0.0, 0.0, 0.0], "optB88-vdW": [0.0, 0.0, 0.0], "RPBE": [-5.5, -5.6, -5.6], "range": [5.5, 5.6, 5.6], "range_without_RPBE": [0.0, 0.0, 0.0]}}}, "in_rev-vdW-DF2": {"apart": {"Ru(chd)(CO)3*": "Ru to 3 Ru; C to 3 Ru (×3); O to 1 Ru (×3)", "H*": "H to 3 Ru"}, "along_the_path": {"before": {"eV_against_the_top_on_the_structures_mesh": -0.16, "parting_C8–H9_Å": 1.16, "bonded": "Ru to 3 Ru; C to 1 Ru (×2); C to 2 Ru; H to 1 Ru (×2); C to 3 Ru; O to 1 Ru"}, "top": {"eV_against_the_top_on_the_structures_mesh": 0.0, "parting_C8–H9_Å": 1.46, "bonded": "Ru to 3 Ru; C to 1 Ru (×3); C to 3 Ru (×2); H to 1 Ru (×2); O to 1 Ru"}, "after": {"eV_against_the_top_on_the_structures_mesh": -0.52, "parting_C8–H9_Å": 2.35, "bonded": "Ru to 3 Ru; C to 1 Ru (×3); C to 2 Ru; H to 1 Ru; H to 3 Ru; C to 3 Ru; O to 1 Ru"}}, "at_the_top": {"bonds_to_the_slab_Å": {"Ru1–Ru(s)": [2.62, 2.73, 3.11], "C4–Ru(s)": [2.28], "C6–Ru(s)": [2.39, 2.41, 2.49], "H7–Ru(s)": [1.98], "C8–Ru(s)": [2.29], "H9–Ru(s)": [1.71], "C16–Ru(s)": [2.02], "C18–Ru(s)": [2.13, 2.14, 2.29], "O19–Ru(s)": [2.22]}, "own_bonds_Å": {"Ru1–C2": 2.16, "C2–C4": 1.46, "C4–C6": 1.45, "C6–H7": 1.15, "C6–C8": 1.48, "C8–C11": 1.54, "Ru1–C14": 2.2, "C2–C14": 1.43, "C11–C14": 1.51, "Ru1–C16": 2.02, "C16–O17": 1.21, "Ru1–C18": 2.09, "C18–O19": 1.25, "Ru1–C20": 1.87, "C20–O21": 1.16}, "bader_charge_e": -0.96, "bader_charges_e": {"Ru1": 0.61, "C2": -0.09, "C4": -0.11, "C6": -0.18, "C8": -0.09, "C11": 0.05, "C14": -0.09, "C16": 0.65, "O17": -1.1, "C18": 0.39, "O19": -1.05, "C20": 0.94, "O21": -1.11}, "work_function_eV": {"the_layer_alone": 5.31, "with_it": 4.82}, "wavenumbers_cm-1": "855i 55 60 68 82 94 104 128 147 157 163 173 208 268 275 310 330 341 358 385 398 410 438 466 484 498 516 537 539 570 602 777 791 832 853 881 904 926 966 1050 1088 1106 1144 1168 1201 1249 1254 1319 1341 1365 1401 1406 1434 1629 1762 1973 2443 2895 2925 2994 3014 3051 3065", "to_the_nearest_spectators_Å": ["O19–H(l) 2.52", "H5–H(l) 2.54", "H10–H(l) 2.59"], "structure_Å": "Ru1 0.00 0.00 2.22; C2 1.68 -0.79 3.32; H3 1.34 -1.58 4.00; C4 2.67 -1.18 2.32; H5 3.00 -2.23 2.38; C6 3.68 -0.24 1.88; H7 4.73 -0.71 1.91; C8 3.67 1.16 2.32; H9 3.57 2.29 1.40; H10 4.68 1.48 2.64; C11 2.59 1.61 3.31; H12 2.11 2.55 2.97; H13 3.11 1.88 4.25; C14 1.55 0.58 3.68; H15 1.08 0.79 4.64; C16 -0.88 -1.78 1.84; O17 -1.36 -2.76 2.35; C18 -0.46 1.92 1.53; O19 -0.50 3.01 2.14; C20 -1.19 0.19 3.65; O21 -1.97 0.34 4.49; Ru(s) -0.59 -1.16 -0.06; Ru(s) -1.90 1.25 0.09; Ru(s) 0.83 1.28 -0.04; Ru(s) 2.14 -1.06 0.10; Ru(s) 4.90 -1.08 -0.03; Ru(s) 3.52 1.27 0.04; Ru(s) -0.56 3.63 0.01; H(l) -0.56 5.29 1.05; H(l) 2.12 -4.20 1.04; H(l) 6.25 2.79 1.05"}}, "run_times": ["a search for a fragment's layers with the learned potential PET-MAD (138 atoms): 2,236 s on 16 vCPUs (AMD EPYC).", "anneals by molecular dynamics, and relaxations with a learned potential, and not DFT (112 atoms): 96 s on one shared H100.", "relaxations with a learned potential, and not DFT (112 atoms): 1 s on one shared H100.", "rev-vdW-DF2 relaxation of a slab in our DFT code, 4 runs (112 atoms): 59 to 76 s each on 16 vCPUs (AMD EPYC).", "rev-vdW-DF2 single point on a slab in our DFT code, with a search for lower electronic states, 4 runs (112 to 133 atoms): 41 to 909 s each on 16 vCPUs (AMD EPYC).", "a search for a fragment's poses with the learned potential PET-MAD (121 atoms): 662 s on 16 vCPUs (AMD EPYC).", "a search for a step's saddles with the learned potential PET-MAD, 2 runs (121 to 133 atoms): 1,608 to 2,441 s each on 16 vCPUs (AMD EPYC).", "a search for a fragment's poses among spectators with the learned potential PET-MAD (133 atoms): 954 s on 16 vCPUs (AMD EPYC).", "rev-vdW-DF2 search for a saddle and its ends in our DFT code, with the learned potential PET-MAD choosing the steps (133 atoms): 2,585 s on 16 vCPUs (AMD EPYC).", "r²SCAN+rVV10 single point on a slab in our DFT code, with a search for lower electronic states, 2 runs (112 to 133 atoms): 263 to 342 s each on 16 vCPUs (AMD EPYC).", "optB88-vdW single point on a slab in our DFT code, with a search for lower electronic states, 2 runs (112 to 133 atoms): 119 to 121 s each on 16 vCPUs (AMD EPYC).", "RPBE single point on a slab in our DFT code, with a search for lower electronic states, 2 runs (112 to 133 atoms): 62 to 103 s each on 16 vCPUs (AMD EPYC).", "rev-vdW-DF2 force constants of an adsorbate by finite differences in our DFT code, 4 runs (133 atoms): 967 to 1,427 s each on 16 vCPUs (AMD EPYC)."]}